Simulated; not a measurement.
{"formula": "K2MgH4", "space_group": "I4/mmm", "property": "self-trapping of a carrier as a small polaron", "of": {"carrier": "electron"}, "method": {"name": "r²SCAN supercell at one k-point, searched from several distortions in PBEsol, with the carrier's self-interaction avoided by taking its energy from an orbital of the distorted, neutral cell and its forces from a run with a twentieth of it", "program": "VASP 6.6.1, with our DFT code for the permittivities", "known_error": "In 34 cases in oxides and halides, of which only three were free holes, it agreed with measurement on whether a carrier traps itself."}, "notes": ["A starting distortion around a single atom was calculated for K and Mg, and for no other element.", "The remaining notes are on the crystal's structure and ground state.", "The gap in r²SCAN is typically 20 to 30% too narrow, by our tests."], "structure": {"cell": {"a": 4.009, "c": 13.529}, "sites": [["K", "4e", 0, 0, 0.3558], ["Mg", "2a", 0, 0, 0], ["H", "4c", 0, 0.5, 0], ["H", "4e", 0, 0, 0.1479]], "relaxed_in": "r²SCAN", "starting_structure": "a measured one, of the deuterated compound, from the Crystallography Open Database"}, "values": {"trapping_energy_eV": 0.0}, "ground_state": {"method": "r²SCAN", "program": "our DFT code", "energy_above_hull_meV_per_atom": 0, "magnetic_order": "none"}, "notes_on_the_results": {"notes": ["The supercell has 63 atoms, and its images lie 10.9 Å apart. In that cell, at one mean-value k-point, away from Γ, VASP relaxed three starting distortions with PBEsol, in which none bound the electron, and then the likeliest of them with r²SCAN. In r²SCAN, at that k-point, the undistorted cell's lowest empty orbital is 72% on K, 19% on Mg and 9% on H, counting only what lies within spheres about the atoms, which would miss much of it if it is s-like.", "No self-trapped electron was found. From the likeliest starting structure it spread too far to count as localised in both functionals, even when the forces that it exerts on the atoms were artificially increased. So the trapping energy is given as 0. A large polaron, wider than the cell, isn't ruled out."]}, "run_times": {"this_property": ["Our DFT code, r²SCAN single point (7 atoms, 100 k-points): 4 s on 4 vCPUs (AMD EPYC).", "Our DFT code, r²SCAN DFPT Γ-point phonons, permittivity and Born charges with their ground state (7 atoms, 100 k-points, further k-points of its own for the field's response): 17 s on 4 vCPUs (AMD EPYC)."]}}